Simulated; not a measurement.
{"formula": "CrTa2O6", "space_group": "P-1", "property": "refractive index and optical absorption", "method": {"name": "r²SCAN+U by independent particles, moved to HSE06's gap, without excitons, local fields, phonons or spin–orbit coupling", "program": "dft", "known_error": "We have no test on magnets, and in our tests on 54 other crystals with direct gaps over 1.2 eV, it missed the refractive index measured below the gap by 3% on average."}, "notes": ["HSE06 can hold up moments and open a false gap in a compound that is really a metal, as many with one d electron or a mixed valence are.", "The onsets share the error of HSE06's gap. In our tests on 44 magnetic insulators of 3d metals, HSE06 missed the measured gap, mostly an edge of absorption, by 0.7 eV on average, and was usually too wide.", "Coordinates of k are in the reciprocal axes of the conventional cell.", "The remaining notes are on the crystal's structure and ground state.", "In our tests on oxides, the gap in r²SCAN with a U missed measured ones by 0.5 eV on average, and was about as often too wide as too narrow.", "r²SCAN+U can choose the wrong magnetic order, or give one to a crystal that really has none."], "caution": "Some of these results are doubtful; see the notes after them.", "values": {"refractive_index_at_long_wavelengths": 2.77, "electronic_permittivity": 7.65, "refractive_index_at_589_nm": 1.77, "refractive_index_at_589_nm_by_polarisation": {"at 12° from b": 1.11, "at 13° from a": 1.14, "perpendicular to the ab plane": 2.69}, "birefringence_at_long_wavelengths": 0.414, "birefringence_at_589_nm": 1.58, "abbe_number": null, "onset_of_direct_absorption_at_1_per_μm_eV": 1.28, "onset_above_band_gap_eV": 0.11, "onset_of_direct_absorption_at_10_per_μm_eV": 1.44, "direct_absorption_at_589_nm_per_μm": 17, "efficiency_of_an_ideal_solar_cell_0.5_μm_thick_by_direct_absorption_percent": 30.1}, "structure": {"cell": {"a": 4.75, "b": 9.509, "c": 10.359, "alpha": 116.9, "beta": 90.69, "gamma": 90.25}, "sites": [["Cr", "1a", 0, 0, 0], ["Cr", "1c", 0, 0.5, 0], ["Cr", "1f", 0.5, 0, 0.5], ["Cr", "1h", 0.5, 0.5, 0.5], ["Ta", "2i", -0.0024, 0.3409, 0.6704], ["Ta", "2i", 0.0045, 0.1622, 0.3349], ["Ta", "2i", 0.5009, 0.8304, 0.1673], ["Ta", "2i", 0.4956, 0.6736, 0.8333], ["O", "2i", 0.1892, 0.3461, 0.5016], ["O", "2i", 0.1904, 0.8423, 0.4974], ["O", "2i", 0.1928, 0.5214, 0.8286], ["O", "2i", 0.2009, 0.6815, 0.1714], ["O", "2i", 0.2082, 0.0163, 0.8149], ["O", "2i", 0.2125, 0.1842, 0.1772], ["O", "2i", 0.2797, 0.6986, 0.6831], ["O", "2i", 0.2925, 0.2053, 0.6851], ["O", "2i", 0.2973, 0.0086, 0.3281], ["O", "2i", 0.3024, 0.8492, 0.0013], ["O", "2i", 0.3084, 0.5087, 0.3248], ["O", "2i", 0.3192, 0.3404, 1.0004]], "relaxed_in": "r²SCAN+U (U = 1 eV on Cr)", "starting_structure": "a calculated one from the Materials Project"}, "ground_state": {"method": "r²SCAN+U", "program": "dft", "energy_above_hull_meV_per_atom": 22, "magnetic_order": "ferrimagnetic"}, "notes_on_the_results": {"notes": ["Every transition is moved up by 0.75 eV, which makes the least direct gap 1.18 eV, as in HSE06. That is also its band gap, to within 0.02 eV.", "The transition across r²SCAN+U's least direct gap, at a point near k = (0.05, 0.09, −0.05), is forbidden or nearly so: its Kane energy 2|p|²/m is under 0.01 eV. No transition at that point up to 3.0 eV higher has a mean Kane energy of 1 eV.", "Some polarisation reaches 1 per μm at 1.26 eV, and at 1.41 eV all of them do, a spread of 0.15 eV. The first polarisation lies at 42° from b and the last nearly perpendicular to the ab plane, 83° apart.", "Up to 8 eV, the mean ε₂, smoothed by 0.1 eV, has peaks of 13 at 1.6 eV, 2.0 at 3.6 eV and 5.9 at 6.7 eV.", "Light of 589 nm lies above the direct gap, so the index there is the real part of a complex one, which we haven't tested and which can change fast with the wavelength. The mean index rises by 0.2683 from 656 to 486 nm, for an Abbe number of 2.9, which doesn't count, since the crystal absorbs at or near those wavelengths.", "Sunlight (AM1.5G) offers 41.3 mA/cm² above the band gap of 1.17 eV, of which a film 500 nm thick on a mirror, with no reflection at its front, absorbs 37.3. With only the radiative loss of a perfect absorber with that gap, a film's efficiency would be 30.1%. That is as uncertain as the absorption near the edge.", "The shift exceeds the gap that it corrects, so the strength of the absorption near the edge is uncertain. Where that absorption is strong, the index is uncertain too, even at long wavelengths. In a magnet one shift for all transitions is crude, and those within an ion's own shell, which colour many such crystals, are missing.", "The remaining notes are on the crystal's structure and ground state.", "The lowest calculated mixture of competing phases rests on the fitted energy of Cr, with which that metal's compounds are usually off by 0.1 eV for each of its atoms, and seldom by over 0.3. Alloys and other metal-rich compounds of Cr are left out in r²SCAN+U, and one of them might lower the mixture."]}, "run_times": {"this_property": ["HSE06 single point with band energies (36 atoms, 20 k-points, bands at 9 k-points, spin-polarised): 5.9 min on 16 vCPUs (Intel Xeon).", "r²SCAN+U single point with independent-particle optics (36 atoms, 112 k-points, 56-point k-mesh for the optics, 308 bands, k·p interpolation between the k-points, spin-polarised): 6.1 min on 16 vCPUs (Intel Xeon).", "r²SCAN+U single point with independent-particle optics (36 atoms, 112 k-points, 1 k-point for the optics, 101 empty bands, spin-polarised): 3.9 min on 16 vCPUs (Intel Xeon).", "Together these used 4.2 vCPU-hours."]}}